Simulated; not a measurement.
{"formula": "Ta2V3W6", "space_group": "C2/m", "property": "relaxed structure and formation energy", "method": {"name": "r²SCAN", "program": "dft", "known_error": "On magnetic metals in our tests, it missed measured formation enthalpies by 0.08 eV per atom and volumes by 2% on average. Its competing phases and elements may have used any of our builds. Put on one zero, their energies agreed within 0.13 meV per atom in nine of ten, but about one magnetic run in fifty ended in another state."}, "notes": ["A learned potential took the relaxation's first steps, and DFT finished it. No distortion of lower symmetry was looked for, except any that an order of spins or orbitals brings, so the crystal may be unstable against one.", "The values with spin–orbit coupling rest on a further run, with no atom moved and the spins started along c. All the others leave it out.", "The hull is built from a list of measured and predicted phases of these elements, in the same method. Most of those were relaxed by a learned potential and then loosely by DFT, which in a few left the potential's cell as it was.", "In our tests the cohesive energies of 22 transition metals missed by 0.4 eV per atom on average, and a compound carries its elements' errors in proportion.", "The states at the Fermi level are averaged over about 0.1 eV.", "A label such as V1 counts that element's sites, in the structure's order.", "The formation energy is relative to bcc Ta, bcc V and bcc W.", "Our list of phases has no other structure of this formula, so none was compared.", "r²SCAN can give a metal moments that are too large, or that the real one lacks, and can choose the wrong order."], "caution": "Some of these results are doubtful; see the notes after them.", "values": {"formation_energy_eV_per_atom": -0.054, "energy_above_hull_meV_per_atom": 69, "cohesive_energy_eV_per_atom": 7.12, "band_gap_eV": 0.0, "states_at_fermi_level_per_eV_per_atom": 0.64, "unenhanced_sommerfeld_coefficient_mJ_per_K2_per_mol_of_atoms": 1.5, "density_g_per_cm3": 15.69, "volume_Å3_per_atom": 15.57, "magnetic_order": "ferromagnetic", "kind_of_order_is_decided_in_this_method": false, "net_moment_μB_per_formula_unit": 0.75, "formation_energy_with_spin_orbit_eV_per_atom": -0.045, "band_gap_with_spin_orbit_eV": 0.0, "states_at_fermi_level_with_spin_orbit_per_eV_per_atom": 0.65, "dimensions_of_bonding": 3, "is_polar": false, "nearest_neighbours_Å": {"V–W": 2.65, "W–W": 2.66, "Ta–V": 2.73}, "neighbours": {"Ta": "4 V (2 at 2.73 and 2 at 3.16 Å), 4 Ta (2 at 2.75, 1 at 2.78 and 1 at 3.19 Å) and 6 W (3 at 2.75 to 2.78 and 3 at 3.16 to 3.20 Å)", "V1": "8 Ta (4 at 2.73 and 4 at 3.16 Å), 2 V at 2.75 Å and 4 W (2 at 2.81 and 2 at 3.23 Å)", "V2": "12 W (6 at 2.65 to 2.70 and 6 at 3.10 to 3.14 Å) and 2 V at 2.75 Å", "W1": "4 V at 2.69 to 3.23 Å, 6 W (2 at 2.71, 2 at 2.75 and 2 at 3.15 Å) and 4 Ta (2 at 2.75 and 2 at 3.16 Å)", "W2": "6 V (3 at 2.65 to 2.70 and 3 at 3.10 to 3.14 Å) and 8 W (5 at 2.66 to 2.75 and 3 at 3.10 to 3.12 Å)", "W3": "8 W (5 at 2.66 to 2.75 and 3 at 3.10 to 3.15 Å), 4 V (2 at 2.70 and 2 at 3.12 Å) and 2 Ta at 2.78 and 3.20 Å"}, "lowest_mixture_of_other_formulas": [{"formula": "VW3", "space_group": "Fm-3m", "share_of_atoms": 0.455, "formation_energy_eV_per_atom": -0.092, "structure_is_from": "the Materials Project"}, {"formula": "Ta2V3W", "space_group": "R-3m", "share_of_atoms": 0.318, "formation_energy_eV_per_atom": -0.171, "structure_is_from": "Alexandria"}, {"formula": "TaW2", "space_group": "I4/mmm", "share_of_atoms": 0.227, "formation_energy_eV_per_atom": -0.119, "structure_is_from": "OQMD"}], "energy_above_that_mixture_meV_per_atom": 69}, "structure": {"cell": {"a": 28.269, "b": 4.42, "c": 2.746, "beta": 93.67}, "sites": [["Ta", "4i", 0.4536, 0, 0.6372], ["V", "2a", 0, 0, 0], ["V", "4i", 0.1836, 0, 0.4549], ["W", "4i", 0.0941, 0, 0.7325], ["W", "4i", 0.272, 0, 0.1846], ["W", "4i", 0.3606, 0, 0.9115]], "relaxed_in": "r²SCAN", "before_relaxation": {"source": "a calculated one from the Alexandria database", "space_group": "C2/m", "cell": {"a": 28.325, "b": 4.433, "c": 2.774, "beta": 93.69}, "sites": [["Ta", "4i", 0.4538, 0, 0.639], ["V", "2a", 0, 0, 0], ["V", "4i", 0.1833, 0, 0.457], ["W", "4i", 0.0937, 0, 0.7351], ["W", "4i", 0.272, 0, 0.1839], ["W", "4i", 0.3608, 0, 0.9077]]}}, "notes_on_the_results": {"notes": ["The magnetic order is undecided, since the lowest states are too close to rank with confidence."]}, "run_times": {"relaxation_and_ground_state": ["The learned potential PET-OMat, first guess at the structure, which DFT may not use (11 atoms): 8 s on 4 vCPUs (Intel Xeon).", "r²SCAN single point, 2 runs (11 atoms): 14 s (192 k-points, light settings) and 15 s (50 k-points, spin-polarised) on 4 vCPUs (AMD EPYC).", "r²SCAN single point, 14 runs (spin-polarised): from 7 s (11 atoms, 200 k-points, light settings) to 2.0 min (44 atoms, 48 k-points, light settings) on 16 vCPUs, summing to 8.9 min.", "r²SCAN relaxation, 3 runs (spin-polarised): from 22 s (11 atoms, 216 k-points, 5 steps) to 64 s (22 atoms, 270 k-points, 6 steps) on 16 vCPUs (AMD EPYC), summing to 2.1 min.", "r²SCAN single point, 2 runs (22 atoms, spin-polarised, light settings): 49 s (96 k-points) and 53 s (100 k-points) on 16 vCPUs (AMD EPYC).", "r²SCAN single point with band energies (11 atoms, 540 k-points, bands at 372 k-points, spin-polarised): 48 s on 16 vCPUs (AMD EPYC).", "r²SCAN single point with density of states (11 atoms, 121 k-points, 968-point k-mesh for the density of states, spin-polarised): 18 s on 16 vCPUs (AMD EPYC).", "r²SCAN+SOC single point with density of states (11 atoms, 121 k-points, 968-point k-mesh for the density of states): 63 s on 16 vCPUs (AMD EPYC).", "Together these used 4.0 vCPU-hours."]}}